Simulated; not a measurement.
{"formula": "NaV5S8", "space_group": "Cm", "property": "magnetic ground state among collinear orders", "method": {"name": "r²SCAN", "program": "dft", "known_error": "On insulators without a U in our tests, it told rightly whether a magnet has a net moment or is an antiferromagnet in 124 of 135, missed measured ordered moments by 0.4 μB on average, and gave an order to 9 of 22 that really have none. Its competing phases and elements may have used any of our builds. Put on one zero, their energies agreed within 0.13 meV per atom in nine of ten, but about one magnetic run in fifty ended in another state."}, "notes": ["The moments are spins alone, and a site's is that within a sphere whose radius is about 0.4 of its atom's shortest bond.", "A label such as V3 counts that element's sites, in the structure's order."], "caution": "Some of these results are doubtful; see the notes after them.", "values": {"magnetic_order": "ferrimagnetic", "kind_of_order_is_decided_in_this_method": true, "net_moment_μB_per_formula_unit": 2.0, "magnetisation_T": 0.093, "site_moments_μB": {"V3": -1.57, "V5": -1.65, "V1": 1.62, "V4": 1.64, "V2": 1.64, "S8": 0.06, "S6": -0.08, "S3": -0.09, "S4": 0.08}, "list_of_orders": [{"order": "spins opposed in none of the V–V pairs at 3.08 Å, all at 3.30 Å, none at 3.83 Å, all at 4.43 Å, none at 4.46 Å and none at 4.63 Å", "energy_meV_per_magnetic_atom": 0}, {"order": "the ground state's order (spins opposed in 1/4 of the V–V pairs at 3.08 Å, half at 3.30 Å, all at 3.83 Å, all at 4.43 Å, half at 4.46 Å and half at 4.63 Å)", "energy_meV_per_magnetic_atom": 0.1}, {"order": "spins opposed in half of the V–V pairs at 3.08 Å, none at 3.30 Å, none at 3.83 Å, all at 4.43 Å, all at 4.46 Å and all at 4.63 Å", "energy_meV_per_magnetic_atom": 7.2}, {"order": "spins opposed in half of the V–V pairs at 3.08 Å, none at 3.30 Å, all at 3.83 Å, all at 4.43 Å, none at 4.46 Å and all at 4.63 Å", "energy_meV_per_magnetic_atom": 7.4}, {"order": "spins opposed in all of the V–V pairs at 3.08 Å, none at 3.30 Å, all at 3.83 Å, all at 4.43 Å, none at 4.46 Å and all at 4.63 Å", "energy_meV_per_magnetic_atom": 47}]}, "structure": {"cell": {"a": 17.712, "b": 3.488, "c": 8.46, "beta": 106.18}, "sites": [["Na", "2a", 0, 0, 0], ["V", "2a", 0.1349, 0, 0.4676], ["V", "2a", 0.191, 0, 0.8474], ["V", "2a", 0.4748, 0, 0.5054], ["V", "2a", 0.7689, 0, 0.1481], ["V", "2a", 0.8336, 0, 0.528], ["S", "2a", 0.0576, 0, 0.6551], ["S", "2a", 0.2455, 0, 0.344], ["S", "2a", 0.3176, 0, 0.0107], ["S", "2a", 0.4026, 0, 0.7015], ["S", "2a", 0.5593, 0, 0.3074], ["S", "2a", 0.6418, 0, 0.9858], ["S", "2a", 0.7206, 0, 0.656], ["S", "2a", 0.9045, 0, 0.3372]], "relaxed_in": "r²SCAN", "starting_structure": "a calculated one from the Alexandria database"}, "ground_state": {"method": "r²SCAN", "program": "dft", "energy_above_hull_meV_per_atom": 14}, "notes_on_the_results": {"notes": ["By their coarse meshes of k-points, the list's energies can be several meV off.", "The crystal's relaxation began in space group C2/m with 14 atoms in the primitive cell, and didn't keep that symmetry.", "Spins are parallel out to 3.08 Å, and opposed in all of the V4–V5 pairs at 3.10 Å and in none of the V3–V5 pairs at 3.10 Å.", "This is the lowest state found from 37 collinear starts. The list's distances and energies, per V, are from rougher runs with fewer k-points, on the structure relaxed from parallel spins. With the two compared states relaxed and with the full k-points, this state lies 32 meV per V below the state that parallel spins led to. The order that is lowest in the list ends 32 meV per V above this one. Some spins of a parallel start turned over by themselves, so there is no relaxed parallel state to compare with. The list leaves out further states, from +8.3 up. In the list, the states at 0, +7.2, +7.4 and +47 are metals.", "This order ends lower than in the list, after a relaxation that strains the crystal by up to 1.5% and shifts atoms by up to 0.32 Å.", "Without a U, the gap in r²SCAN of a compound with moments on an open d shell can be several times too narrow."]}}